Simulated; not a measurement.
{"formula": "Sc3ZrGa12", "space_group": "P4/mmm", "property": "optical response and colour of a metal", "method": {"name": "r²SCAN", "program": "dft", "known_error": "In our tests on 21 metals, its reflectance near 633 nm missed the measured one by 4 percentage points in the median, but by 19 to 28 in copper, TiN and AuAl₂, and in an earlier test by 38 in VN."}, "notes": ["The spectrum is that of independent particles, without local fields or spin–orbit coupling. The free electrons' damping isn't calculated, but taken as 0.1 eV. The transitions between bands are smeared by 0.1 eV, and their lifetimes, which would smooth peaks and dips, are left out.", "A reflectance is a flat surface's at normal incidence, and the colour is that of its mirror reflection in daylight. They and ε are means over polarisations. The film is free-standing and has that mean ε, and the sunlight is AM1.5G. The sphere is far smaller than the wavelength, and a value for a range is a mean over photon energy.", "The lowest plasmon is taken as the first energy at which ε₁ rises through zero with an ε₂ under 2, or under 5 if that zero is sharp. The strongest peak of energy loss can lie far higher. Over 8 eV ε₁ often grazes zero, so the plasmon can be many eV wide, and another zero could have counted. Its energy hasn't been tested against measurement."], "structure": {"cell": {"a": 4.076, "c": 16.315}, "sites": [["Sc", "1a", 0, 0, 0], ["Sc", "2g", 0, 0, 0.2501], ["Zr", "1b", 0, 0, 0.5], ["Ga", "1c", 0.5, 0.5, 0], ["Ga", "1d", 0.5, 0.5, 0.5], ["Ga", "2h", 0.5, 0.5, 0.2497], ["Ga", "4i", 0, 0.5, 0.1247], ["Ga", "4i", 0, 0.5, 0.373]], "relaxed_in": "r²SCAN", "starting_structure": "a guess, made by putting other elements into another crystal's structure, and relaxing or resizing it with learned potentials"}, "values": {"unscreened_plasma_energy_of_free_electrons_eV": 6.22, "least_unscreened_plasma_energy_over_polarisations_eV": 6.09, "polarisation_of_plasmon_and_onset": "none, as they are those of the mean ε", "lowest_plasmon_eV": 14.74, "interband_onset_eV": null, "reflectance_percent": {"450 nm": 68, "550 nm": 65, "633 nm": 64, "650 nm": 64}, "permittivity_at_633_nm": {"ε1": -4.9, "ε2": 33}, "interband_ε2": {"0.5 eV": 68, "0.75 eV": 24, "1 eV": 21, "1.25 eV": 22, "1.5 eV": 33, "2 eV": 32, "3 eV": 16, "5 eV": 11}, "plasmonic_quality_−ε1/ε2_at_633_nm": 0.15, "colour_CIELAB": {"L*": 85, "a*": -1, "b*": -2, "C*": 2}, "sunlight_absorbed_by_an_opaque_piece_percent": 32, "daylight_through_a_10_nm_film_percent": 12, "width_of_hyperbolic_range_eV": 0.0, "absorption_of_a_small_sphere_in_water_um2_per_um3": {"400 to 700 nm": 10, "700 to 1350 nm": 4.4}, "mean_interband_ε2_from_800_to_2500_nm": 28}, "ground_state": {"method": "r²SCAN", "program": "dft", "energy_above_hull_meV_per_atom": 6, "magnetic_order": "none"}, "notes_on_the_results": {"notes": ["The free electrons' plasma energy is 6.22 eV (6.3 across c and 6.1 along c). The mean ε₁ first rises through zero at 1.34 eV, but with an ε₂ of 28 that is too damped to count as a plasmon. The lowest zero that is sharp, or has little loss, is the plasmon at 14.74 eV.", "Up to 8 eV, the mean ε₂ of the transitions between bands has a local peak of 34 at 1.7 eV. It is already over 1 at 0.3 eV, the lowest energy that is looked at, so no onset is given. A clear window, in which it stays under 1 just above the plasmon, is looked for only where the plasmon lies under 5 eV.", "Between 0.5 and 5 eV, a small sphere of it in water absorbs with its most prominent peak at 1.25 eV, where its cross-section for each volume is 5.6 μm² per μm³ and ε is −5.5 + 23i. By 5 eV that cross-section has risen further, to 45. The sphere's plasmon needs ε₁ near −3.5 and a small ε₂."]}, "run_times": {"this_property": ["r²SCAN single point with independent-particle optics (16 atoms, 256 k-points, 128-point k-mesh for the optics, 205 bands, k·p interpolation between the k-points): 2.7 min on 4 vCPUs (AMD EPYC)."]}}